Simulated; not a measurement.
{"formula": "La3BC3", "space_group": "Cmcm", "property": "electric field gradients and quadrupole couplings", "method": {"name": "r²SCAN", "program": "dft", "known_error": "In our tests on 74 crystals, 83 quadrupole couplings of various elements lay typically 10% from the measured ones, and within 25% four times in five, though small ones can be far off."}, "notes": ["The gradients are for atoms at rest. Vzz is the tensor's principal value of largest size. A coupling is the size of eQVzz/h, for the isotope's tabulated quadrupole moment Q (Stone, IAEA, INDC(NDS)-0833, 2021). A site's number counts its element's sites in the structure's order."], "caution": "The crystal's structure or ground state is in some doubt; see the notes after the results.", "values": {"sites": {"La1": {"Vzz_1e21_V_per_m2": -4.6, "asymmetry": 0.26, "isotope": "139La", "quadrupole_coupling_size_MHz": 22.9, "highest_NQR_line_MHz": 4.87}, "La2": {"Vzz_1e21_V_per_m2": 12.3, "asymmetry": 0.36, "isotope": "139La", "quadrupole_coupling_size_MHz": 61.4, "highest_NQR_line_MHz": 13.0}, "B": {"Vzz_1e21_V_per_m2": -3.17, "asymmetry": 0.07, "Vzz_axis": "towards a neighbouring C", "isotope": "11B", "quadrupole_coupling_size_MHz": 3.11, "highest_NQR_line_MHz": 1.56}, "C1": {"Vzz_1e21_V_per_m2": -0.65, "asymmetry": 0.43}, "C2": {"Vzz_1e21_V_per_m2": -2.34, "asymmetry": 0.29}}}, "structure": {"cell": {"a": 5.536, "b": 5.822, "c": 16.04}, "sites": [["La", "4c", 0, 0.1102, 0.25], ["La", "8f", 0, 0.3957, 0.5967], ["B", "4a", 0, 0, 0], ["C", "4c", 0, 0.6735, 0.25], ["C", "8f", 0, 0.1299, 0.0775]], "relaxed_in": "r²SCAN", "starting_structure": "a guess, made by putting other elements into another crystal's structure, and relaxing or resizing it with learned potentials"}, "ground_state": {"method": "r²SCAN", "program": "dft", "energy_above_hull_meV_per_atom": 37, "magnetic_order": "none"}, "notes_on_the_results": {"notes": ["Among the atoms of B, Vzz lies along 2 different directions.", "By Löwdin's projections, B's p orbital along the axis of Vzz holds 0.93 electrons, and the two across it 0.73 each on average. These counts move charge from anions to cations, so they compare only between sites with like neighbours, and to about 0.03 electron. In our tests such counts followed large changes of a gradient, but not always those of about 10%.", "At La1, La2, C1 and C2, a coarser mesh of k-points may change the gradient by up to a quarter, or by 0.04 × 10²¹ V/m² where it is small.", "The remaining notes are on the crystal's structure and ground state.", "The crystal's relaxation moved far from the starting structure.", "The ground state's bands, in r²SCAN, touch or overlap only slightly, and that functional can close a real gap."]}, "run_times": {"this_property": ["r²SCAN single point with electric field gradients, 2 runs (14 atoms): 8 s (324 k-points) and 15 s (768 k-points) on 16 vCPUs (AMD EPYC).", "r²SCAN single point (14 atoms, 324 k-points): 10 s on 16 vCPUs (AMD EPYC).", "Together these used 8.8 vCPU-minutes."]}}